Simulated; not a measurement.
{"formula": "LaAlO3", "space_group": "R-3c", "property": "thermal expansion", "method": {"name": "the quasi-harmonic approximation to first order (Grüneisen's relation), by finite displacements in r²SCAN", "program": "The DFT code for the forces and stresses, with our own scripts for the phonons and their sums", "known_error": "In our test of r²SCAN on 31 insulators without moments, mostly simple and all bonded in three dimensions, the mean coefficient near 300 K was typically 9% from the measured one, and nine in ten were within 20%, while the seven whose axes were compared, all uniaxial, were typically 1 × 10⁻⁶/K off along an axis and 4 at worst, which a crystal that expands more may exceed."}, "notes": ["The phonons are frozen waves at 2 special wavevectors, in supercells of up to 40 atoms, with the crystal pulled and pushed by up to 0.8%.", "The modes and the stiffness are kept as at 0 K, so above 300 K a real crystal's coefficient usually rises further than these do.", "The full quasi-harmonic approximation, which lets the crystal soften as it swells, tends to overshoot in insulators. Here it takes each frequency as a straight line in the strain, which raised its value by 1 to 8% in our test on seven cubic crystals.", "Left out are defects, melting and other changes of phase, and any anharmonicity beyond the modes' shift with strain.", "A mean coefficient is over the directions, and at one temperature unless a range is named. The bulk moduli are Reuss's bound. Those at 0 and 300 K are the static lattice's at those temperatures' volumes, so they have only the softening that comes from swelling. The modes are grouped by frequency, and their Grüneisen parameters are weighted by heat capacity. Those, the thermal pressures and any compliances are at the volume of 0 K with zero-point motion, and the mean coefficient is the thermal pressure over three times the modulus there.", "The remaining notes are on the crystal's structure and ground state.", "The gap in r²SCAN is typically 20 to 30% too narrow, by our tests."], "values": {"mean_linear_expansion_at_300_K_1e-6_per_K": 8.0, "expansion_by_axis_at_300_K_1e-6_per_K": {"a": 6.5, "b": 6.5, "c": 10.9}, "thermal_pressure_by_axis_at_300_K_MPa_per_K": {"a": 4.2, "b": 4.2, "c": 5.7}, "compliances_at_0_K_per_TPa": {"S11 + S12": 2.23, "S13": -0.49, "S33": 2.61}, "mean_linear_expansion_by_temperature_1e-6_per_K": {"100 K": 3.4, "200 K": 6.3, "300 K": 8.0, "400 K": 8.9, "500 K": 9.4, "700 K": 9.9, "1000 K": 10.2, "1300 K": 10.3}, "mean_linear_expansion_from_300_to_1000_K_1e-6_per_K": 9.6, "fully_quasi_harmonic_expansion_at_300_K_1e-6_per_K": 8.3, "mean_gruneisen_parameter_at_300_K": 1.64, "mean_frequency_by_third_of_the_modes_cm-1": {"lowest": 156, "middle": 370, "highest": 584}, "gruneisen_parameter_by_third_of_the_modes": {"lowest": 1.9, "middle": 1.2, "highest": 1.7}, "part_of_mean_expansion_by_third_of_the_modes_1e-6_per_K": {"lowest": 4.0, "middle": 2.0, "highest": 2.0}, "thermal_pressure_at_300_K_MPa_per_K": 4.7, "zero_point_swelling_percent_of_volume": 0.8, "volume_at_300_K_Å3_per_atom": 11.04, "density_at_300_K_g_per_cm3": 6.44, "static_bulk_modulus_GPa": 200, "bulk_modulus_at_0_K_GPa": 195, "bulk_modulus_at_300_K_GPa": 192, "heat_capacity_at_constant_pressure_at_300_K_J_per_K_mol_atoms": 19.1, "specific_heat_at_300_K_J_per_g_K": 0.446}, "measured": ["The measured bulk modulus is 190 GPa (quoted by Tsujimoto et al., Scientific Reports, 2016).", "Measured: density 6.532 g/cm³ (perovskite, from unit-cell volume).", "Measured: density 6.51 g/cm³ (rhombohedral perovskite).", "Measured: heat capacity 185.29 J/(mol K) for La2Al2O6 (298 K).", "Measured: heat capacity 185.29 J/(mol K) for La2Al2O6, or 18.529 J/(K·mol of atoms) (298 K).", "Measured: linear thermal expansion coefficient 10 10⁻⁶/K (perovskite, pseudocubic cell).", "Measured: linear thermal expansion coefficient 10 10⁻⁶/K (pseudocubic perovskite, single crystal).", "Measured: volume 10.85 Å³/atom (diffraction)."], "structure": {"cell": {"a": 5.368, "c": 13.11}, "sites": [["La", "6a", 0, 0, 0.25], ["Al", "6b", 0, 0, 0], ["O", "18e", 0.4704, 0, 0.25]], "relaxed_in": "r²SCAN", "starting_structure": "a measured one from the Crystallography Open Database"}, "ground_state": {"method": "r²SCAN", "program": "dft", "energy_above_hull_meV_per_atom": 0, "magnetic_order": "none"}, "notes_on_the_results": {"notes": ["As a check, a set that samples the zone more coarsely (2 special wavevectors, in supercells of up to 20 atoms) gives a mean coefficient of 7.9 × 10⁻⁶/K and a mean Grüneisen parameter of 1.63. Along an axis the two sets' coefficients differ by up to 0.4 × 10⁻⁶/K. Both sets were chosen by the learned potential PET-MAD, which gives 10.0 × 10⁻⁶/K for the mean coefficient, on a structure that the potential relaxed and DFT didn't.", "In the coarser set of wavevectors, the Grüneisen parameters of the groups of modes differ by up to 0.11, and their mean frequencies by up to 3%.", "Modes with a negative Grüneisen parameter cancel 2% of what the rest adds to the mean coefficient. In the coarser set that share is 2%.", "In DFT the crystal passes our test of stability at the wavevectors that give these numbers, near the volume that zero-point motion gives it. It is stable throughout the zone in the learned potential PET-MAD, on a structure that the potential relaxed and DFT didn't. But in the learned potential PET-OMat, which relaxes the structure in place of DFT, the crystal has an imaginary mode of 70i cm⁻¹ at rest or under a slight strain. None of the distortions that DFT tried, frozen in with nothing relaxed, lowers its energy noticeably. If it has a very soft mode after all, so few wavevectors miss what that adds.", "A separate calculation of its harmonic spectrum, by frozen waves, found no imaginary mode at its own wavevectors."]}, "run_times": {"this_property": ["The learned potential PET-MAD, relaxation, and quasi-harmonic phonons in supercells (10-atom unit cell): 1.8 min on 4 vCPUs (AMD EPYC).", "The learned potential PET-OMat, relaxation, and quasi-harmonic phonons in supercells (10-atom unit cell): 82 s on 4 vCPUs (AMD EPYC).", "The learned potential PET-MAD, search for soft phonons and shears in small supercells, with nothing relaxed (10-atom unit cell, 4 irreducible q-points): 30 s on 4 vCPUs (Intel Xeon).", "The learned potential PET-OMat, search for soft phonons and shears in small supercells, with nothing relaxed (10-atom unit cell, 4 irreducible q-points): 18 s on 4 vCPUs (Intel Xeon).", "r²SCAN single point, 68 runs: from 4 s (10 atoms, 6×6×6 k-mesh) to 42 s (20 atoms, 60 k-points) on 4 vCPUs, summing to 26 min.", "r²SCAN single point, 46 runs: from 5 s (20 atoms, 200 k-points) to 25 s (40 atoms, 30 k-points) on 16 vCPUs, summing to 11 min.", "Together these used 4.9 vCPU-hours."]}}